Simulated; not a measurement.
{"formula": "C13H13BrCuN2O2", "space_group": "P-1", "property": "effective masses", "method": {"name": "r²SCAN+rVV10 without spin–orbit coupling or phonons, as the bare bands' conductivity masses, averaged over each edge's carriers at 300 K", "program": "The DFT code and BoltzTraP2 26.3.1"}, "notes": ["A carrier's mass is the harmonic mean over directions.", "The distance to the next band is the least at one k-point, among the states within 0.1 eV of the edge.", "The moments are held in their order, which a real crystal may have lost at 300 K. Another order, even of nearly the same energy, can halve or double a heavy mass.", "Values are capped at 50 mₑ. A heavier mass is only rough, and the interpolation's noise can make it far too light.", "Coordinates of k are in the reciprocal axes of the conventional cell.", "The remaining notes are on the crystal's structure and ground state.", "r²SCAN binds monovalent Cu in oxides too weakly against divalent Cu and the metal, by about 0.1 eV for each Cu atom in our test against measurement. So it makes Cu₂O unstable against CuO and Cu, though the real one is stable. r²SCAN binds monovalent Cu in halides too weakly against divalent Cu and the metal, by 0.3 to 0.5 eV for each Cu atom in our tests against measurement. So it makes the real CuCl, CuBr and CuI unstable, and halides with less Cu too stable.", "Without a U, the gap in r²SCAN+rVV10 of a compound with moments on an open d shell can be several times too narrow.", "r²SCAN+rVV10 can choose the wrong magnetic order, or give one to a crystal that really has none."], "caution": "Some of these results are doubtful; see the notes after them.", "structure": {"cell": {"a": 6.714, "b": 9.133, "c": 10.5, "alpha": 100.1, "beta": 99.51, "gamma": 91.31}, "sites": [["N", "2i", 0.1586, 0.349, 0.2332], ["N", "2i", 0.2253, 0.429, 0.0203], ["H", "2i", 0.0761, 0.1461, 0.4565], ["H", "2i", 0.1117, 0.4074, 0.4233], ["H", "2i", 0.1114, 0.9375, 0.2715], ["H", "2i", 0.1729, 0.0031, 0.06], ["H", "2i", 0.2286, 0.2065, 0.9261], ["H", "2i", 0.2351, -0.0052, 0.6228], ["H", "2i", 0.2854, 0.3311, 0.7667], ["H", "2i", 0.3509, 0.8797, 0.9259], ["H", "2i", 0.368, 0.5031, 0.6206], ["H", "2i", 0.3838, 0.1551, 0.6122], ["H", "2i", 0.3954, 0.7747, 0.702], ["H", "2i", 0.4955, -0.0182, 0.6148], ["H", "2i", 0.4557, 0.8506, 0.1772], ["Cu", "2i", 0.2106, 0.5507, 0.1892], ["C", "2i", 0.1047, 0.1675, 0.3628], ["C", "2i", 0.124, 0.3145, 0.3455], ["C", "2i", 0.1218, 0.0531, 0.26], ["C", "2i", 0.1562, 0.0891, 0.1421], ["C", "2i", 0.1724, 0.2379, 0.131], ["C", "2i", 0.2099, 0.2867, 0.0129], ["C", "2i", 0.2668, 0.5098, 0.9273], ["C", "2i", 0.2843, 0.6657, 0.9764], ["C", "2i", 0.2981, 0.4507, 0.8004], ["C", "2i", 0.3327, 0.7602, 0.8923], ["C", "2i", 0.3442, 0.5464, 0.7195], ["C", "2i", 0.3593, 0.7004, 0.7659], ["C", "2i", 0.383, 0.0535, 0.6543], ["O", "2i", 0.2565, 0.7158, 0.0976], ["O", "2i", 0.4205, 0.085, 0.7936], ["Br", "2i", 0.206, 0.6986, 0.3948]], "relaxed_in": "r²SCAN+rVV10", "starting_structure": "a measured one from the Crystallography Open Database"}, "values": {"electron_mass_mₑ": "over 50", "electron_masses_by_direction_mₑ": {"at 5° from c": 29, "at 3° from the normal to the ac plane": "over 50", "at 5° from the normal to the bc plane": "over 50"}, "electron_density_of_states_mass_mₑ": 15, "effective_density_of_conduction_states_at_300_K_per_cm3": 1.4e+21, "conduction_bottom_at": "Γ", "distance_to_the_next_conduction_band_of_its_spin_eV": 0.25, "hole_mass_mₑ": 45, "hole_masses_by_direction_mₑ": {"at 12° from a": 27, "at 9° from [1−11]": "over 50", "at 18° from [111]": "over 50"}, "hole_density_of_states_mass_mₑ": 14, "effective_density_of_valence_states_at_300_K_per_cm3": 1.4e+21, "valence_top_at": "Γ", "distance_to_the_next_valence_band_of_its_spin_eV": 0.13}, "ground_state": {"method": "r²SCAN+rVV10", "program": "dft", "energy_above_hull_meV_per_atom": 227, "magnetic_order": "antiferromagnetic", "kind_of_order_is_decided_in_this_method": false}, "notes_on_the_results": {"notes": ["Electrons, whose edge lies at Γ: 29.4 mₑ at 5° from c, 57 at 3° from the normal to the ac plane and 640 at 5° from the normal to the bc plane, with a harmonic mean of 56. Their density-of-states mass, with all bands and valleys, is 14.7 mₑ. At the edge's own wavevector, the next band of its spin lies 0.34 eV higher. Among the states within 0.1 eV of the edge, that vertical distance falls to about 0.25 eV.", "Holes, whose edge lies at Γ: 27.2 mₑ at 12° from a, 51 at 9° from [1−11] and 99 at 18° from [111], with a harmonic mean of 45.3. Their density-of-states mass, with all bands and valleys, is 14.3 mₑ. At the edge's own wavevector, the next band of its spin lies 0.14 eV lower. Among the states within 0.1 eV of the edge, that vertical distance falls to about 0.13 eV.", "HSE06 puts the conduction bottom at zone-boundary point k = (0.5, 0, 0), so the electrons' masses may differ from these.", "The remaining notes are on the crystal's structure and ground state.", "Its volume ends 6% smaller than in the measured structure from which it began. The calculation leaves out thermal and zero-point expansion.", "The magnetic order is undecided, since the lowest states are too close to rank with confidence."], "on_the_method": {"known_error": "We have no test on magnets or on crystals of molecules or on bands as narrow as its electrons' and holes', whose masses depend strongly on the functional, and whose real carriers often hop as small polarons."}}, "run_times": {"this_property": ["r²SCAN+rVV10 single point with band energies, 4 runs (64 atoms, 60 k-points, spin-polarised): from 2.3 min (bands at 46 k-points) to 10 min (bands at 320 k-points) on 16 vCPUs, summing to 25 min.", "BoltzTraP2, band interpolation and Boltzmann transport (64 atoms, 12 bands, 74 irreducible k-points): 3 s on 4 vCPUs (AMD EPYC).", "Together these used 6.8 vCPU-hours."]}}